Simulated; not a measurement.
{"formula": "Zr8Sn2Sb", "space_group": "C2/m", "property": "Bader charges", "method": {"name": "r²SCAN, with Bader's analysis of the density", "program": "our DFT code", "known_error": "In our tests on over 100 crystals, our DFT code's and VASP's mean charges of an element differed by 0.01 e in the median, and by about 0.3 e at most, in perchlorates, where our DFT code's match a calculation with all the electrons."}, "notes": ["Sites are numbered by element in the order of the structure's list, and are given only where an element's atoms differ by 0.05 e or more.", "A Bader charge is not an oxidation state: in a salt it's usually smaller, and in an alloy it also counts how the atoms share the space.", "Our own script averages the atoms' charges, and gives any maximum of the density on a bond between two like atoms of a non-metal or metalloid to those atoms.", "Electrons between the atoms, as in an electride, count as an atom's unless the density has a maximum there.", "The values leave out spin–orbit coupling."], "structure": {"cell": {"a": 15.736, "b": 4.526, "c": 7.497, "beta": 111.68}, "sites": [["Zr", "4i", 0.0912, 0, 0.4438], ["Zr", "4i", 0.1785, 0, 0.916], ["Zr", "4i", 0.3521, 0, 0.7944], ["Zr", "4i", 0.4579, 0, 0.2498], ["Sn", "4i", 0.2863, 0, 0.3465], ["Sb", "2a", 0, 0, 0]], "relaxed_in": "r²SCAN", "starting_structure": "a calculated one from the Alexandria database"}, "values": {"mean_charges_e": {"Zr": 0.58, "Sn": -1.52, "Sb": -1.59}, "charges_of_unlike_sites_e": {"Zr1": 0.59, "Zr2": 0.61, "Zr3": 0.66, "Zr4": 0.45}, "mean_basin_volumes_Å3": {"Zr": 19.8, "Sn": 29.8, "Sb": 30.2}}, "ground_state": {"method": "r²SCAN", "program": "our DFT code", "energy_above_hull_meV_per_atom": 110, "magnetic_order": "none"}, "run_times": {"this_property": ["Our DFT code, r²SCAN single point with Bader charges (11 atoms, 432 k-points): 20 s on 16 vCPUs (AMD EPYC)."]}}